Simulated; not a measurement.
{"formula": "Ti3Cu2Ga", "space_group": "P4/mmm", "property": "altermagnetism and spin splitting", "method": {"name": "r²SCAN", "program": "dft", "known_error": "Its classing of a given order agreed with a second analysis for all 137 antiferromagnets in our tests, so it is as sure as the calculated order and structure."}, "notes": ["The remaining notes are on the crystal's structure and ground state.", "r²SCAN can give a metal moments that are too large, or that the real one lacks, and can choose the wrong order."], "caution": "The crystal's structure or ground state is in some doubt; see the notes after the results.", "structure": {"cell": {"a": 2.793, "c": 11.297}, "sites": [["Ti", "1a", 0, 0, 0], ["Ti", "2g", 0, 0, 0.3245], ["Cu", "2h", 0.5, 0.5, 0.162], ["Ga", "1d", 0.5, 0.5, 0.5]], "relaxed_in": "r²SCAN", "starting_structure": "a calculated one from the Alexandria database"}, "values": {"is_altermagnet": false, "largest_spin_moment_within_a_sphere_μB": 0.71}, "ground_state": {"method": "r²SCAN", "program": "dft", "energy_above_hull_meV_per_atom": 72, "magnetic_order": "antiferromagnetic", "kind_of_order_is_decided_in_this_method": false}, "notes_on_the_results": {"notes": ["In the calculated order, spins are parallel out to 2.79 Å, and opposed in all of the Ti1–Ti2 pairs at 3.67 Å and in none of the Ti1–Ti1 pairs at 3.95 Å. An element's sites are numbered as they come in the structure. The real crystal's pattern can be another.", "It isn't an altermagnet, since a translation takes one spin's atoms to the other's, which makes the two spins' bands the same at every k-point. None of the orders that were searched is one.", "The remaining notes are on the crystal's structure and ground state.", "The magnetic order is undecided, since the lowest states are too close to rank with confidence."]}}